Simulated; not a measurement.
{"formula": "AgBiSnS3", "space_group": "P2_1/m", "property": "refractive index and optical absorption", "method": {"name": "r²SCAN with spin–orbit coupling, by independent particles, with the shift that would give HSE06's gap without the coupling, and without excitons, local fields or phonons", "program": "dft", "known_error": "In our tests it missed 15 measured gaps of compounds of Tl, Pb or Bi by 0.4 eV on average, mostly too low, and eight refractive indices were 4% too high."}, "notes": ["Each transition is smeared by 0.1 eV, which limits how well an onset is placed.", "The remaining notes are on the crystal's structure and ground state.", "r²SCAN+rVV10 puts Cu's and Ag's filled d levels too high, so such a compound's gap is typically 0.6 to 1.1 eV too narrow, and can close.", "With spin–orbit coupling a gap in r²SCAN+rVV10 is usually too narrow, so it needn't be nearer the real one than the gap without."], "values": {"refractive_index_at_long_wavelengths": 3.58, "electronic_permittivity": 12.8, "refractive_index_at_589_nm": 4.22, "refractive_index_at_589_nm_by_polarisation": {"at 39° from a": 3.62, "along b": 4.51, "at 30° from c": 4.49}, "birefringence_at_long_wavelengths": 0.446, "birefringence_at_589_nm": 0.889, "abbe_number": null, "onset_of_direct_absorption_at_1_per_μm_eV": 1.32, "onset_above_band_gap_eV": 0.05, "onset_of_direct_absorption_at_10_per_μm_eV": 1.73, "direct_absorption_at_589_nm_per_μm": 28, "efficiency_of_an_ideal_solar_cell_0.5_μm_thick_by_direct_absorption_percent": 31.4}, "structure": {"cell": {"a": 8.825, "b": 3.921, "c": 8.514, "beta": 98.43}, "sites": [["Ag", "2e", 0.1026, 0.25, 0.0695], ["Bi", "2e", 0.6408, 0.25, 0.6802], ["Sn", "2e", 0.7696, 0.25, 0.2168], ["S", "2e", 0.336, 0.25, 0.581], ["S", "2e", 0.3904, 0.25, 0.1118], ["S", "2e", 0.9998, 0.25, 0.7562]], "relaxed_in": "r²SCAN+rVV10", "starting_structure": "a calculated one from the Alexandria database"}, "ground_state": {"method": "r²SCAN+rVV10", "program": "dft", "energy_above_hull_meV_per_atom": 111, "magnetic_order": "none"}, "notes_on_the_results": {"notes": ["Every transition is moved up by 0.34 eV, which without the coupling would make the least direct gap 1.60 eV, as in HSE06. The coupling narrows r²SCAN's least direct gap by 0.31 eV, to 0.94 eV, which the shift makes 1.29 eV. It narrows r²SCAN's band gap by 0.25 eV, and the same change turns the 1.52 eV in HSE06 into 1.27 eV.", "Some polarisation reaches 1 per μm at 1.29 eV, and at 1.41 eV all of them do, a spread of 0.12 eV. The first polarisation lies along b and the last nearly perpendicular to the ab plane, 90° apart.", "Up to 8 eV, the mean ε₂, smoothed by 0.1 eV, has a peak of 15 at 2.8 eV.", "Light of 589 nm lies above the direct gap, so the index there is the real part of a complex one, which we haven't tested and which can change fast with the wavelength. The mean index doesn't rise from 656 nm to 486, where it is 4.56 and 4.20, so it has no Abbe number.", "Sunlight (AM1.5G) offers 36.7 mA/cm² above the band gap of 1.27 eV, of which a film 500 nm thick on a mirror, with no reflection at its front, absorbs 35.0. With only the radiative loss of a perfect absorber with that gap, a film's efficiency would be 31.4%.", "Without the coupling, by the same functional and shift, absorption would reach 1 per μm at 1.64 eV, which is 0.12 eV above its band gap of 1.52 eV; the spread between polarisations would be 0.18 eV; at 589 nm the absorption would be 9.0 per μm and the index 4.44; a film's efficiency would be 26.9%."]}, "run_times": {"this_property": ["r²SCAN single point, 2 runs (12 atoms): 10 s (36 k-points) and 26 s (150 k-points) on 4 vCPUs (AMD EPYC).", "r²SCAN single point with band energies (12 atoms, 36 k-points, bands at 93 k-points): 12 s on 16 vCPUs (AMD EPYC).", "r²SCAN single point with band energies, 3 runs (12 atoms, 36 k-points): from 12 s (bands at 15 k-points) to 20 s (bands at 31 k-points) on 4 vCPUs (AMD EPYC), summing to 48 s.", "HSE06 single point with band energies (12 atoms, 70 k-points, bands at 10 k-points): 35 s on 16 vCPUs (AMD EPYC).", "r²SCAN+SOC single point with band energies (12 atoms, 36 k-points, with a search for the band edges over many further k-points): 19 s on 16 vCPUs (AMD EPYC).", "r²SCAN+SOC single point with independent-particle optics (12 atoms, 150 k-points, 1,200-point k-mesh for the optics, 240 bands): 11 min on 16 vCPUs (AMD EPYC).", "r²SCAN single point with independent-particle optics (12 atoms, 150 k-points, 1,200-point k-mesh for the optics, 120 bands): 71 s on 16 vCPUs (AMD EPYC).", "r²SCAN single point with independent-particle optics (12 atoms, 72 k-points, 120 bands, k·p interpolation between the k-points): 70 s on 4 vCPUs (AMD EPYC).", "Together these used 3.6 vCPU-hours."]}}